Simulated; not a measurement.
{"formula": "Hf3SnC2", "space_group": "P6_3/mmc", "property": "Mössbauer parameters", "of": {"nucleus": "119Sn"}, "method": {"name": "r²SCAN", "program": "dft", "known_error": "In our tests its isomer shifts missed 27 measured ones by 0.12 mm/s on average, and its splittings were typically a quarter off, and too large for tin(II)."}, "notes": ["The parameters are for atoms at rest. Velocities are for the γ ray of 23.87 keV. The splitting has the sign of eQVzz, for the excited level's tabulated quadrupole moment Q of −132 mb (Stone, IAEA, INDC(NDS)-0833, 2021).", "The isomer shift is against CaSnO₃ or SnO₂, from the density at the nucleus by a straight line that is fitted to the measured shifts of 27 sites. How well it ranks similar crystals hasn't been tested.", "Spin–orbit coupling is left out, which can move the gradients at and beside Hf and Sn. In our tests it moved some heavy elements' by next to nothing, and Bi's in Bi₂Se₃ by over half."], "values": {"sites": {"Sn": {"isomer_shift_mm_per_s": 2.01, "quadrupole_splitting_mm_per_s": 2.37, "Vzz_1e21_V_per_m2": -28.6, "asymmetry": 0, "Vzz_axis": "along c"}}}, "structure": {"cell": {"a": 3.325, "c": 19.699}, "sites": [["Hf", "2a", 0, 0, 0], ["Hf", "4f", "1/3", "2/3", 0.1282], ["Sn", "2b", 0, 0, 0.25], ["C", "4f", "1/3", "2/3", 0.5697]], "relaxed_in": "r²SCAN", "starting_structure": "a calculated one from the Open Quantum Materials Database"}, "ground_state": {"method": "r²SCAN", "program": "dft", "energy_above_hull_meV_per_atom": 0, "magnetic_order": "none"}, "notes_on_the_results": {"notes": ["By Löwdin's projections, Sn's valence shell holds 1.40 s and 2.85 p electrons, of which the p orbital along the axis of Vzz holds 1.20 electrons, and the two across it 0.82 each on average. These counts move charge from anions to cations, so they compare only between sites with like neighbours, and to about 0.03 electron. In our tests such counts followed large changes of a gradient, but not always those of about 10%. In a few test crystals an s electron was worth about +3.6 mm/s of shift, and a p electron −0.4."]}, "run_times": {"this_property": ["r²SCAN single point with electric field gradients (12 atoms, 1,444 k-points): 15 s on 16 vCPUs (AMD EPYC).", "r²SCAN single point with electric field gradients (12 atoms, 675 k-points): 28 s on 4 vCPUs (AMD EPYC).", "r²SCAN single point (12 atoms, 675 k-points): 39 s on 4 vCPUs (AMD EPYC).", "Together these used 8.5 vCPU-minutes."]}}